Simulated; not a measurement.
{"formula": "Y2CuP", "space_group": "Amm2", "property": "a calculation that gave no result", "of": {"calculation": "magnetocrystalline anisotropy", "settings": {"functional": "r2SCAN", "self-consistent": false}}, "method": {"name": "magnetocrystalline anisotropy, for the crystal as relaxed in r²SCAN", "program": "dft"}, "notes": ["The remaining notes are on the crystal's structure and ground state.", "r²SCAN can give a metal moments that are too large, or that the real one lacks, and can choose the wrong order."], "structure": {"cell": {"a": 3.957, "b": 3.978, "c": 10.643}, "sites": [["Y", "2a", 0, 0, 0], ["Y", "2b", 0.5, 0, 0.2862], ["Cu", "2a", 0, 0, 0.7107], ["P", "2b", 0.5, 0, 0.5707]], "relaxed_in": "r²SCAN", "starting_structure": "a calculated one from the Alexandria database"}, "ground_state": {"method": "r²SCAN", "program": "dft", "energy_above_hull_meV_per_atom": 89, "magnetic_order": "ferromagnetic"}, "notes_on_the_results": {"notes": ["The anisotropy is not settled, since the spins' response to spin–orbit coupling could not be solved."]}, "run_times": {"this_calculation": ["r²SCAN single point with force-theorem magnetic anisotropy, stopped by an error (4 atoms, 600 k-points, spin-polarised): 41 s on 16 vCPUs (Intel Xeon)."]}}